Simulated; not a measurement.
{"material": "amorphous SiO₂/largely crystalline HfO₂ with an oxide layer of Sm, at 10.9×10¹⁴ cations/cm²", "family": "thinner and thicker dipole layers between amorphous silica and largely crystalline hafnia", "design": {"dopant": "Sm", "codopant": null, "share": 50, "cations": 12}, "added_cations_1e14_per_cm2": {"Sm": 10.88}, "method": "Learned potentials made this structure. NEP89 quenched the two films, and PET-MAD relaxed them, and then, with every mass set to 25 u, melted the middle of the stack at 5000 K, held it at 3200 K for 4.5 ps, cooled it to 1400 K in 9 ps and then to 100 K, and relaxed it. r²SCAN in our DFT code at 500 eV (PAW, Γ point, dipole correction) then relaxed it for up to 12 steps, towards 0.12 eV/Å. Atoms tagged 0 stayed where the potentials put them, and those tagged 2 moved as one body. The undoped stacks' and crystalline oxides' values were calculated beforehand in our DFT code, with the same PAW files. A threshold shift is the vacuum step of a blank, which is the same stack with a layer of HfO₂, less this stack's. The learned potential is poor for open 4f shells, so it melted Y in place of Sm, and only the DFT relaxation tells the two apart. There Sm is trivalent, with its 4f electrons held in the core, so their levels are left out of the gap. The blank's layer has as many cations as this one. What HSE06 adds to the blank is taken from a blank with eight. No cell was tested for whether bonds still join the silica to the hafnia.", "check_against_measurements": "At this dose the method failed its check. With La, Al and Y, mean shifts from the blank were 0.37 V off, where predicting no shift gives 0.29, though the three came out in the measured order. From the stack with no layer, which wasn't the check's zero, they were 0.20 V off. The measured values were interpolated or scaled from other doses, and the other elements and quantities are unchecked at this one. No measured shift was compared for Sm.", "limits": "There is no silicon channel, gate metal or fixed charge, and the layer was put at the interface by hand. The potentials have no explicit long-range electrostatics. PET-MAD's energies favour large dipoles more than r²SCAN's do, so it probably exaggerates differences between layers. The slab's free faces can set its gap. The melt's height is fixed by an assumed volume for each oxide, which the added thickness mostly repeats.", "note": "This is one small glass. Its step scatters from glass to glass by 0.6 to 1.2 V, depending on the layer, so only the mean of many is a prediction. A state's shares are as our DFT code divides it among the atoms, and another division would give other shares.", "caution": "Some of these results are doubtful; see the notes after them.", "zero_of_the_shifts": "The blank only adds HfO₂ to HfO₂, which should shift nothing, yet its vacuum step lies 0.41 ± 0.05 V from that of the stack with no layer, for an unknown cause. So the zero of these shifts is unsure by about that much, and those from the blank were mostly more negative than the measured ones.", "threshold_shift_of_all_cells_V": {"mean": -0.687, "standard_error": 0.083, "cells": 125, "mean_from_the_stack_with_no_layer": -0.275}, "r2SCAN": {"vacuum_step_hafnia_less_silica_eV": -0.463, "slab_gap_eV": 3.811, "highest_filled_state_shares": {"O": 0.93, "Si": 0.0, "Hf": 0.06, "Sm": 0.0}, "lowest_empty_state_shares": {"O": 0.52, "Si": 0.0, "Hf": 0.47, "Sm": 0.01}, "threshold_shift_V": -1.421, "largest_force_left_eV_per_angstrom": 0.201, "dopants": {"Sm": {"effective_coordination_number": 5.3, "oxygen_bond_angstrom": 2.313, "share_of_its_oxygens_on_Si": 0.46, "share_of_its_oxygens_on_Hf": 0.46}}, "Si_O_Si_bridges": 40, "oxygens_on_one_Si": 16, "O_O_bonds": 0}, "structure_from_the_learned_potentials": {"cell_angstrom": [10.5, 10.5, 31.0], "elements": "O O O Si O O O Si Si Si O O O O Si O O O O O O O O O O Si Si O O O Si Si O Si O O Si O O O Si Si Si O Si O O Si O O O O O O O O Si O Si O O Si Si O Si O Si Si O Si O O O Hf O O Hf O O Hf O O O Hf O O Hf Hf Hf O O Hf Hf O O O Hf Hf O O O O O O O Hf O Hf Hf Hf O O O O O O O Hf O O Hf O O Hf O Hf O O O Hf Hf O Hf O O O O O O O O Hf Hf O Sm Sm O Sm O Sm O O O O O Sm O Sm O Sm O Sm O Sm O O Sm O O O O Sm Sm O", "tags": "100111011010110110000010100110101110001000001010011100100010110000110111221221111112122221112211212222122111121212221111221121111111212112222121111111111111111111111111111111", "positions_angstrom": [[7.958, 8.108, 10.548], [8.244, 7.063, 5.25], [1.873, 1.411, 7.069], [1.353, 5.575, 15.998], [4.545, 4.058, 10.613], [2.252, 6.109, 10.206], [1.326, 9.439, 7.338], [8.123, 6.512, 10.98], [9.762, 2.584, 9.725], [7.905, 9.722, 8.545], [8.482, 1.797, 10.408], [9.821, 8.393, 6.528], [9.478, 6.155, 11.683], [5.071, 0.157, 14.18], [4.308, 3.884, 6.458], [1.361, 0.149, 12.035], [6.166, 2.444, 9.467], [9.495, 9.501, 8.875], [7.973, 9.884, 5.335], [5.726, 4.216, 5.735], [7.394, 2.097, 5.602], [3.8, 10.243, 7.563], [9.029, 9.804, 16.261], [7.485, 3.846, 7.652], [7.53, 5.768, 9.64], [7.238, 3.66, 6.039], [0.405, 1.994, 6.818], [0.488, 2.37, 10.749], [6.768, 6.664, 12.018], [1.698, 5.361, 7.805], [6.49, 8.223, 11.264], [2.68, 9.256, 8.186], [2.524, 2.499, 12.483], [2.508, 9.639, 11.406], [6.081, 1.304, 11.827], [7.784, 0.582, 7.665], [1.443, 4.853, 6.275], [3.001, 4.612, 5.764], [5.534, 3.653, 14.515], [8.394, 4.509, 5.26], [8.338, 4.94, 8.51], [3.43, 1.327, 7.459], [1.965, 6.646, 8.744], [0.536, 7.417, 8.801], [8.167, 0.692, 16.516], [4.382, 4.26, 8.062], [9.367, 4.132, 9.49], [0.031, 8.687, 7.931], [7.431, 8.528, 7.507], [2.414, 9.629, 9.768], [3.958, 10.293, 11.824], [6.423, 9.291, 12.471], [0.649, 3.451, 6.182], [0.347, 5.81, 5.471], [6.953, 10.276, 9.803], [4.195, 2.248, 6.371], [9.213, 5.822, 5.786], [9.158, 5.789, 7.413], [6.933, 1.338, 10.344], [9.852, 1.128, 5.938], [2.31, 8.184, 12.077], [1.114, 1.815, 12.162], [8.248, 0.815, 6.111], [3.086, 7.684, 8.126], [8.273, 8.459, 6.092], [10.147, 2.132, 8.214], [5.502, 9.823, 15.573], [4.721, 3.191, 9.274], [3.798, 1.894, 8.931], [5.346, 10.492, 12.587], [10.011, 8.469, 14.004], [5.163, 8.063, 10.442], [9.294, 1.089, 23.474], [5.371, 9.926, 24.175], [1.153, 10.055, 21.611], [4.097, 2.783, 25.373], [5.57, 6.246, 23.862], [8.554, 1.571, 20.578], [9.619, 7.973, 23.098], [0.526, 4.231, 21.056], [9.834, 5.846, 21.818], [7.979, 6.341, 19.921], [0.747, 0.043, 18.826], [2.99, 7.808, 25.119], [6.601, 0.331, 16.222], [1.202, 4.459, 23.679], [5.464, 2.713, 23.832], [7.924, 1.046, 25.01], [0.533, 6.455, 23.662], [8.346, 1.23, 18.002], [4.938, 2.535, 21.786], [7.369, 0.182, 21.421], [2.75, 4.462, 24.982], [3.551, 9.763, 25.567], [8.934, 3.852, 23.124], [5.175, 6.178, 21.663], [0.132, 2.657, 23.939], [0.062, 1.039, 20.435], [6.17, 8.194, 24.664], [7.019, 6.034, 25.36], [3.956, 4.366, 23.337], [6.485, 4.432, 23.455], [2.488, 3.955, 20.894], [8.884, 9.567, 24.973], [1.296, 8.404, 24.209], [8.946, 7.79, 21.111], [4.175, 4.716, 19.105], [4.281, 0.711, 21.094], [4.379, 4.349, 21.127], [8.145, 7.668, 24.534], [0.491, 2.388, 21.954], [9.293, 2.716, 25.492], [3.0, 2.083, 17.104], [1.619, 2.792, 25.544], [1.721, 6.217, 25.423], [1.274, 0.8, 24.004], [9.236, 9.836, 21.577], [5.357, 8.013, 20.851], [2.396, 8.59, 18.551], [5.651, 9.7, 22.16], [10.382, 9.896, 23.411], [4.024, 7.836, 23.461], [7.246, 8.796, 20.529], [9.561, 5.627, 18.573], [6.308, 0.103, 25.75], [2.613, 0.257, 17.765], [7.439, 6.827, 22.714], [10.368, 7.946, 19.73], [3.127, 1.117, 19.612], [1.782, 8.449, 20.613], [7.9, 4.941, 21.649], [8.272, 4.313, 17.71], [8.056, 4.36, 24.858], [6.018, 0.84, 20.108], [6.587, 0.985, 23.446], [1.636, 6.98, 21.886], [1.584, 7.128, 16.444], [6.818, 2.798, 25.34], [9.449, 6.092, 24.87], [3.974, 0.987, 23.496], [4.175, 6.074, 25.381], [7.629, 2.741, 19.076], [2.85, 1.182, 25.143], [9.065, 4.071, 20.175], [5.852, 5.843, 14.393], [2.23, 3.704, 18.542], [4.227, 9.628, 16.603], [8.399, 7.786, 15.339], [6.153, 8.347, 15.251], [3.74, 7.425, 17.258], [6.513, 4.085, 20.425], [2.729, 4.835, 16.456], [8.01, 5.682, 14.806], [0.107, 1.917, 13.41], [0.206, 4.749, 16.886], [0.007, 0.116, 14.608], [4.201, 5.474, 13.0], [0.273, 8.717, 17.579], [9.201, 7.128, 17.26], [4.133, 6.28, 11.042], [0.726, 5.475, 14.497], [6.19, 5.464, 18.508], [8.852, 1.744, 15.477], [0.593, 6.981, 12.84], [0.565, 2.698, 19.466], [0.864, 5.36, 19.349], [9.154, 3.998, 15.511], [5.266, 5.785, 16.521], [6.056, 3.133, 17.928], [5.16, 7.415, 18.973], [3.709, 9.138, 20.783], [4.404, 3.302, 12.671], [4.605, 3.481, 16.433], [1.361, 10.23, 16.244]]}, "structure_after_r2SCAN": {"cell_angstrom": [10.5, 10.5, 31.0], "elements": "O O O Si O O O Si Si Si O O O O Si O O O O O O O O O O Si Si O O O Si Si O Si O O Si O O O Si Si Si O Si O O Si O O O O O O O O Si O Si O O Si Si O Si O Si Si O Si O O O Hf O O Hf O O Hf O O O Hf O O Hf Hf Hf O O Hf Hf O O O Hf Hf O O O O O O O Hf O Hf Hf Hf O O O O O O O Hf O O Hf O O Hf O Hf O O O Hf Hf O Hf O O O O O O O O Hf Hf O Sm Sm O Sm O Sm O O O O O Sm O Sm O Sm O Sm O Sm O O Sm O O O O Sm Sm O", "tags": "100111011010110110000010100110101110001000001010011100100010110000110111221221111112122221112211212222122111121212221111221121111111212112222121111111111111111111111111111111", "positions_angstrom": [[7.953, 8.193, 10.261], [8.244, 7.063, 5.25], [1.873, 1.411, 7.069], [1.76, 5.461, 15.765], [4.621, 4.091, 10.542], [2.211, 6.146, 10.237], [1.326, 9.439, 7.338], [8.117, 6.634, 10.811], [9.784, 2.615, 9.704], [7.905, 9.722, 8.545], [8.524, 1.819, 10.39], [9.821, 8.393, 6.528], [9.482, 6.269, 11.466], [5.284, 0.173, 14.136], [4.308, 3.884, 6.458], [1.461, 0.256, 12.035], [6.191, 2.437, 9.393], [9.495, 9.501, 8.875], [7.973, 9.884, 5.335], [5.726, 4.216, 5.735], [7.394, 2.097, 5.602], [3.8, 10.243, 7.563], [9.383, 9.724, 16.173], [7.485, 3.846, 7.652], [7.47, 5.784, 9.563], [7.238, 3.66, 6.039], [0.405, 1.994, 6.818], [0.539, 2.421, 10.677], [6.778, 6.86, 11.807], [1.698, 5.361, 7.805], [6.52, 8.435, 11.016], [2.68, 9.256, 8.186], [2.592, 2.621, 12.354], [2.632, 9.759, 11.375], [6.189, 1.392, 11.792], [7.784, 0.582, 7.665], [1.443, 4.853, 6.275], [3.001, 4.612, 5.764], [6.104, 3.665, 14.195], [8.394, 4.509, 5.26], [8.338, 4.94, 8.51], [3.43, 1.327, 7.459], [1.965, 6.646, 8.744], [0.536, 7.417, 8.801], [8.482, 0.588, 16.392], [4.382, 4.26, 8.062], [9.368, 4.158, 9.493], [0.031, 8.687, 7.931], [7.431, 8.528, 7.507], [2.432, 9.711, 9.749], [4.052, 10.478, 11.793], [6.527, 9.391, 12.303], [0.649, 3.451, 6.182], [0.347, 5.81, 5.471], [6.95, 10.314, 9.792], [4.195, 2.248, 6.371], [9.213, 5.822, 5.786], [9.158, 5.789, 7.413], [6.976, 1.385, 10.309], [9.852, 1.128, 5.938], [2.554, 8.284, 12.002], [1.198, 1.94, 12.087], [8.248, 0.815, 6.111], [3.086, 7.684, 8.126], [8.273, 8.459, 6.092], [10.147, 2.132, 8.214], [5.82, 9.737, 15.449], [4.746, 3.181, 9.242], [3.798, 1.894, 8.931], [5.468, 10.573, 12.544], [10.349, 8.402, 13.808], [5.171, 8.266, 10.242], [9.902, 1.263, 23.269], [5.979, 10.099, 23.97], [1.756, 10.239, 21.436], [4.705, 2.957, 25.167], [6.178, 6.42, 23.657], [9.132, 1.688, 20.375], [10.241, 8.136, 22.898], [1.145, 4.406, 20.831], [10.451, 5.985, 21.637], [8.608, 6.424, 19.772], [1.309, 0.158, 18.643], [3.598, 7.982, 24.913], [6.907, 0.254, 16.112], [1.81, 4.633, 23.474], [6.072, 2.887, 23.627], [8.532, 1.22, 24.805], [1.141, 6.629, 23.457], [8.653, 1.177, 17.851], [5.482, 2.722, 21.574], [7.98, 0.322, 21.258], [3.358, 4.636, 24.776], [4.159, 9.937, 25.362], [9.536, 4.007, 22.935], [5.778, 6.397, 21.463], [0.74, 2.831, 23.734], [0.628, 1.171, 20.255], [6.778, 8.368, 24.458], [7.627, 6.207, 25.154], [4.564, 4.54, 23.131], [7.093, 4.605, 23.25], [3.103, 4.017, 20.701], [9.492, 9.741, 24.767], [1.904, 8.577, 24.004], [9.511, 7.899, 20.94], [4.631, 5.182, 18.958], [4.863, 0.916, 20.854], [4.948, 4.579, 20.967], [8.753, 7.841, 24.328], [1.074, 2.562, 21.737], [9.901, 2.89, 25.286], [3.493, 1.942, 16.718], [2.227, 2.966, 25.339], [2.329, 6.391, 25.218], [1.882, 0.974, 23.798], [9.818, 9.987, 21.418], [5.942, 8.215, 20.6], [2.844, 8.576, 18.429], [6.206, 9.917, 21.923], [10.99, 10.07, 23.205], [4.632, 8.01, 23.255], [7.84, 8.961, 20.336], [10.077, 5.358, 18.284], [6.916, 0.277, 25.544], [3.106, 0.18, 17.52], [8.057, 6.982, 22.525], [10.986, 8.157, 19.696], [3.738, 1.306, 19.31], [2.378, 8.592, 20.48], [8.505, 5.072, 21.442], [8.659, 4.131, 17.548], [8.664, 4.533, 24.652], [6.642, 1.075, 19.922], [7.195, 1.158, 23.24], [2.302, 7.053, 21.683], [1.877, 7.002, 16.265], [7.426, 2.972, 25.135], [10.057, 6.266, 24.664], [4.582, 1.16, 23.291], [4.783, 6.248, 25.176], [7.962, 2.693, 18.941], [3.458, 1.356, 24.938], [9.642, 4.153, 20.015], [6.237, 5.928, 14.135], [2.943, 3.543, 18.393], [4.586, 9.468, 16.461], [8.782, 7.665, 15.225], [6.536, 8.35, 14.986], [4.06, 7.054, 17.311], [7.048, 4.239, 20.268], [3.189, 4.804, 16.234], [8.484, 5.592, 14.418], [0.208, 2.157, 13.336], [0.594, 4.588, 16.562], [0.343, 0.054, 14.441], [4.365, 5.516, 12.925], [0.672, 8.661, 17.49], [9.537, 6.975, 17.209], [4.252, 6.381, 10.947], [1.196, 5.327, 14.231], [6.815, 5.611, 18.316], [9.115, 1.572, 15.277], [0.847, 6.846, 12.554], [1.108, 2.816, 19.26], [1.429, 5.396, 19.036], [9.682, 3.788, 14.93], [5.778, 5.72, 16.295], [6.282, 3.17, 17.96], [5.806, 7.634, 18.753], [4.293, 9.356, 20.507], [4.581, 3.312, 12.618], [5.176, 3.374, 16.156], [1.775, 10.174, 16.057]]}, "notes_on_the_results": {"known_limit": "Where our DFT code holds a lanthanide's 4f shell in the core, it uses pslibrary's PAW files with an added f projector. That projector was set by agreement with VASP, so a repeat in VASP isn't wholly independent. "}, "run_times": ["melt and quench of 2 cells with the learned potential PET-MAD, 64 runs (174 atoms): 2,109 to 6,602 s each on 4 vCPUs (AMD EPYC, Intel Xeon).", "r²SCAN relaxation in our DFT code, 126 runs (174 atoms): 210 to 1,578 s each on 16 vCPUs (AMD EPYC, Intel Xeon).", "HSE06 single point in our DFT code, 4 runs (174 atoms): 785 to 1,140 s each on 16 vCPUs (AMD EPYC, Intel Xeon)."]}